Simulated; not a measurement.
{"formula": "Rb2O", "space_group": "Fm-3m", "property": "relaxed structure and ground state", "method": {"name": "optB86b-vdW", "program": "VASP 6.6.1", "in_general": "The crystal is relaxed with density functional theory in VASP, a plane-wave PAW code, using optB86b-vdW, a nonlocal van der Waals functional, with spin. DFT starts from a learned potential's guess (PET-MAD or PET-OMat) where that lies near the starting structure, and from the starting structure too where the guess goes far. A few collinear magnetic orders are tried wherever a moment survives, and the relaxation keeps the starting symmetry unless such an order lowers it. All this is at 0 K, for perfectly ordered crystals, without zero-point energy, spin–orbit coupling or a Hubbard U. VASP gives the energies, forces and stresses, and our own optimiser moves the atoms and the cell, with the stress corrected for the finite cutoff."}, "values": {"volume_Å3_per_atom": 25.44, "density_g_per_cm3": 4.07, "formation_energy_eV_per_atom": -1.096, "band_gap_eV": 1.4, "least_direct_gap_eV": 2.08, "magnetic_order": "none"}, "structure": {"cell": {"a": 6.733}, "sites": [["Rb", "8c", 0.25, 0.25, 0.25], ["O", "4a", 0, 0, 0]], "relaxed_in": "optB86b-vdW", "starting_structure": "a measured one from the Crystallography Open Database", "before_relaxation": {"space_group": "Fm-3m", "cell": {"a": 6.74}, "sites": [["Rb", "8c", 0.25, 0.25, 0.25], ["O", "4a", 0, 0, 0]]}}, "measured": ["Measured at an unlisted temperature: a = 6.740 Å (Wyckoff, Crystal Structures, volume 1, 1963; COD 9009067). The relaxed volume is 0.3% smaller."], "notes_on_the_results": {"notes": ["Relaxed Rb₂O: space group Fm-3m, 3 atoms in the primitive cell, 25.44 Å³ per atom, 4.07 g/cm³", "Neighbours: Rb has 4 O at 2.92 Å [RbO₄ tetrahedron]. O has 8 Rb at 2.92 Å [ORb₈ cube]. The shortest Rb–Rb distance is 3.37 Å.", "Formation energy: −1.096 eV per atom, from bcc Rb (space group Im-3m) and O₂ molecules.", "Magnetism: no moments survive from a start with parallel spins.", "Band gap (optB86b-vdW): 1.40 eV, indirect, from X to Γ. The least direct gap is 2.08 eV, at Γ."]}, "run_times": {"this_calculation": ["VASP, optB86b-vdW single point, 2 runs (3 atoms): 12 s (4×4×4 k-mesh, spin-polarised, light settings) and 19 s (7×7×7 k-mesh) on 16 vCPUs (AMD EPYC).", "The learned potential PET-OMat, finite-difference Hessian to precondition DFT's relaxation (3 atoms): 9 s on 4 vCPUs (Intel Xeon).", "VASP, optB86b-vdW relaxation (3 atoms, 4×4×4 k-mesh, 3 steps): 24 s on 16 vCPUs (AMD EPYC).", "VASP, optB86b-vdW single point with band energies (3 atoms, 5×5×5 k-mesh, bands at 65 k-points): 40 s on 16 vCPUs (AMD EPYC).", "Together these used 26 vCPU-minutes."]}}